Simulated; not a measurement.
{"formula": "Sr2YbMoO6", "space_group": "P2_1/c", "property": "dielectric response", "method": {"name": "PBEsol+U (U = 4.38 eV on Mo and 5.4 eV on Yb) perturbation theory, at 0 K, in its magnetic order", "program": "dft", "known_error": "In our tests of PBEsol on magnetic insulators, nearly all with a U, the electronic permittivity was typically 17% above the measured one (17 crystals, whose mean errors ran from 5 to 40%), and the static one typically 15% off, mostly too high, and at worst by about 43% (19, many measured at room temperature), but no tested crystal had a moment on a 4d or 5d metal."}, "notes": ["The indices and the reflectance, at normal incidence, hold well below the gap and above the vibrations, and the polarisability is by Clausius and Mossotti's relation. A single permittivity is a mean over directions, and the single index and the reflectance follow from the mean electronic permittivity. The principal indices are listed lowest first, and the birefringence is their spread.", "Tensors have x along a and y in the plane of a and b, and a Born tensor is that of the atom at its site's listed position, with a row for each direction of the field. An element's sites are numbered in the structure's order.", "The listed frequencies are harmonic, at Γ and transverse, with each degenerate set given once. Stability away from Γ wasn't calculated.", "The values leave out spin–orbit coupling.", "The remaining notes are on the crystal's structure and ground state.", "r²SCAN binds trivalent Yb too weakly, by about 0.6 eV for each Yb atom beyond its usual error, and divalent YbCl₂ by 0.4, in our tests against measurement. It also puts Yb's filled 4f levels too high, which narrows the gap of a compound of divalent Yb or closes it.", "Beside the open 4f shell of trivalent Ce, Eu or Yb, the gap in r²SCAN+U usually opens at the 4f levels, and was 4 to 8 times too narrow in our tests on five oxides.", "r²SCAN+U can choose the wrong magnetic order, or give one to a crystal that really has none."], "caution": "Some of these results are doubtful; see the notes after them.", "values": {"static_permittivity": 27.1, "electronic_permittivity": 5.92, "ionic_permittivity": 21.2, "refractive_index": 2.43, "principal_refractive_indices": [2.388, 2.392, 2.515], "birefringence": 0.127, "reflectance_below_the_gap": 0.174, "electronic_polarisability_Å3_per_formula_unit": 19.9, "static_permittivity_tensor": [[27.9, 0, -1.4], [0, 27.9, 0], [-1.4, 0, 25.5]], "electronic_permittivity_tensor": [[5.73, 0, -0.06], [0, 5.7, 0], [-0.06, 0, 6.32]], "born_charges_e": [{"site": "Sr", "mean": 2.52, "tensor": [[2.62, -0.25, -0.07], [-0.06, 2.49, 0.03], [0.02, 0.1, 2.45]]}, {"site": "Yb", "mean": 4.62, "tensor": [[4.69, -0.28, 0.43], [0.39, 4.5, 0], [-0.42, 0.13, 4.66]]}, {"site": "Mo", "mean": 6.38, "tensor": [[6.8, 0.47, -0.62], [0.71, 6.43, -0.12], [0.2, -0.18, 5.93]]}, {"site": "O1", "mean": -2.62, "tensor": [[-1.87, -0.08, -0.29], [-0.13, -1.59, 0.2], [-0.35, 0.17, -4.4]]}, {"site": "O2", "mean": -2.76, "tensor": [[-3.55, 1.43, 0.25], [1.49, -2.99, -0.19], [0.21, -0.07, -1.75]]}, {"site": "O3", "mean": -2.64, "tensor": [[-2.94, -1.18, 0.2], [-1.34, -3.38, 0.33], [0.22, 0.24, -1.6]]}], "infrared_active_frequencies_cm-1": [86, 87, 102, 106, 109, 121, 121, 138, 139, 170, 183, 188, 188, 201, 202, 239, 240, 250, 259, 285, 309, 319, 333, 345, 365, 374, 425, 509, 512, 519, 523, 540, 541], "permittivity_that_each_adds": [0.77, 0.11, 0.72, 0.17, 0.36, 2.16, 0.45, 0.21, 0.55, 1.94, 3.58, 0.01, 1.28, 1.27, 0.69, 0.21, 0.41, 0.0, 0.15, 0.36, 0.59, 0.87, 1.01, 0.83, 0.02, 0.0, 0.06, 0.35, 0.38, 0.54, 0.37, 0.09, 0.72], "other_optical_frequencies_cm-1": [102, 104, 112, 128, 139, 142, 145, 159, 171, 227, 251, 275, 286, 326, 374, 387, 391, 415, 515, 536, 575, 652, 730, 742], "highest_polar_longitudinal_frequency_cm-1": 695}, "structure": {"cell": {"a": 5.761, "b": 5.788, "c": 9.974, "beta": 124.74}, "sites": [["Sr", "4e", 0.2569, 0.0343, 0.752], ["Yb", "2a", 0, 0, 0], ["Mo", "2d", 0.5, 0, 0.5], ["O", "4e", 0.1894, 0.0174, 0.2632], ["O", "4e", 0.2681, 0.694, 0.0354], ["O", "4e", 0.3421, 0.2229, 0.0401]], "relaxed_in": "r²SCAN+U (U = 2.7 eV on Mo)", "starting_structure": "a calculated one from the Open Quantum Materials Database"}, "ground_state": {"method": "r²SCAN+U", "program": "dft", "energy_above_hull_meV_per_atom": 0, "magnetic_order": "ferrimagnetic"}, "notes_on_the_results": {"notes": ["In r²SCAN+U the gap is under 0.3 eV, so the crystal was relaxed again in PBEsol+U, with a U of 4.38 eV on Mo and 5.4 eV on Yb. These results are for that crystal, and the structure that is given is the one from which it began. The new cell is 1.5% smaller, and its gap on the k-mesh is 0.68 eV.", "The least direct gap is only 0.68 eV in PBEsol+U, whose gaps are usually too narrow, so the electronic permittivity and the figures that grow with it may be too large. In our tests r²SCAN's ε∞ was 7% above measurement in GaAs, but 29% in Cu₂O, whose band edge has d states.", "Of the 21.2 that the ions add to the mean permittivity, 3.58 comes from the vibration at 183 cm⁻¹ (kinetic energy 50% O, 26% Yb and 15% Mo), 2.16 from that at 121 cm⁻¹ (54% Sr, 24% O and 17% Yb) and 1.94 from that at 170 cm⁻¹ (52% O, 23% Mo and 22% Yb). The lowest vibration that adds 0.1 or more is at 86 cm⁻¹ (47% Yb and 45% Sr), and adds 0.77. The polar vibrations' mean frequency, weighted by what each adds and taken over inverse squares, is 166 cm⁻¹.", "The lowest optical vibration's kinetic energy is 47% Yb and 45% Sr, and the highest one's 100% O.", "With so narrow a gap the electronic permittivity can be far off.", "The structure's symmetry forbids piezoelectricity.", "The remaining notes are on the crystal's structure and ground state.", "A further run with spin–orbit coupling ended with markedly other moments than the ground state's, which may or may not be the coupling's doing."]}, "run_times": {"this_property": ["PBEsol+U single point, with its SCF unconverged (20 atoms, 36 k-points, spin-polarised): 1.9 min on 4 vCPUs (Intel Xeon).", "PBEsol+U single point, 3 runs (20 atoms, spin-polarised): from 27 s (150 k-points) to 2.0 min (36 k-points) on 16 vCPUs, summing to 4.5 min.", "PBEsol+U single point, 3 runs (20 atoms, spin-polarised): from 27 s (24 k-points, light settings) to 59 s (36 k-points) on 4 vCPUs (Intel Xeon), summing to 1.9 min.", "PBEsol+U search for the lowest filling of the orbitals, 2 runs (20 atoms, spin-polarised, light settings): 32 s (12 k-points) and 4.9 min (8 k-points) on 4 vCPUs (Intel Xeon).", "PBEsol+U relaxation (20 atoms, 72 k-points, spin-polarised, 7 steps): 3.1 min on 16 vCPUs (Intel Xeon).", "PBEsol+U single point with band energies, 2 runs (20 atoms, 150 k-points, spin-polarised): 23 s (bands at 26 k-points) and 1.7 min (bands at 162 k-points) on 16 vCPUs.", "PBEsol+U DFPT Γ-point phonons, permittivity and Born charges with their ground state (20 atoms, 150 k-points, 600-point k-mesh for the field's response in a reduced basis, spin-polarised): 68 min on 32 vCPUs (Intel Xeon).", "Together these used 39 vCPU-hours."]}}